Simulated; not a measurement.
{"formula": "Pb5S2I6", "space_group": "C2/m", "property": "relaxed structure and ground state", "method": {"name": "LAK", "program": "VASP 6.6.1", "in_general": "The crystal is relaxed with density functional theory in VASP, a plane-wave PAW code, using LAK, a meta-GGA functional, with spin. DFT starts from a learned potential's guess (PET-MAD or PET-OMat) where that lies near the starting structure, and from the starting structure too where the guess goes far. A few collinear magnetic orders are tried wherever a moment survives, and the relaxation keeps the starting symmetry unless such an order lowers it. All this is at 0 K, for perfectly ordered crystals, without zero-point energy, spin–orbit coupling, a Hubbard U or long-range dispersion forces. VASP gives the energies, forces and stresses, and our own optimiser moves the atoms and the cell, with the stress corrected for the finite cutoff.", "caveats": ["Spin–orbit coupling, which is left out, may narrow this gap. In our tests on 186 insulators with lead, pooled over methods from PBE and r²SCAN to hybrids and G₀W₀, it took 0.3 eV off the gap in the median, and up to 1.4."]}, "structure": {"cell": {"a": 15.063, "b": 4.592, "c": 15.139, "beta": 98.67}, "sites": [["Pb", "2a", 0, 0, 0], ["Pb", "4i", 0.1318, 0, 0.4589], ["Pb", "4i", 0.2153, 0, 0.7558], ["S", "4i", 0.2782, 0, 0.5942], ["I", "4i", 0.1251, 0, 0.2019], ["I", "4i", 0.3679, 0, 0.0648], ["I", "4i", 0.4278, 0, 0.3574]], "relaxed_in": "LAK", "starting_structure": "a measured one from the Crystallography Open Database", "before_relaxation": {"space_group": "C2/m", "cell": {"a": 14.338, "b": 4.437, "c": 14.552, "beta": 98.04}, "sites": [["Pb", "2a", 0, 0, 0], ["Pb", "4i", 0.1266, 0, 0.4633], ["Pb", "4i", 0.2164, 0, 0.7606], ["S", "4i", 0.2803, 0, 0.5943], ["I", "4i", 0.1185, 0, 0.2043], ["I", "4i", 0.3637, 0, 0.064], ["I", "4i", 0.4266, 0, 0.3565]]}}, "values": {"volume_Å3_per_atom": 39.81, "density_g_per_cm3": 5.97, "formation_energy_eV_per_atom": -0.77, "band_gap_eV": 2.3, "least_direct_gap_eV": 2.3, "magnetic_order": "none"}, "measured": ["Measured at an unlisted temperature: a = 14.338 Å, b = 4.437 Å, c = 14.552 Å and β = 98.04° (Zeitschrift für Naturforschung B 25, 223, 1970; COD 7222854). The relaxed volume is 12.9% larger. In the measured cell, the relaxed fractional coordinates put every atom within 0.11 Å of its measured place."], "notes_on_the_results": {"notes": ["Relaxed Pb₅S₂I₆: space group C2/m, 13 atoms in the primitive cell, 39.81 Å³ per atom, 5.97 g/cm³", "Neighbours: Pb1 has 6 I (4 at 3.28 and 2 at 3.34 Å) [PbI₆ octahedron]. Pb2 has 3 S (1 at 2.77 and 2 at 2.84 Å) and 5 I (2 at 3.82, 1 at 3.88 and 2 at 3.96 Å). Pb3 has 1 S at 2.75 Å and 6 I (2 at 3.32, 2 at 3.43 and 2 at 3.90 Å). S has 4 Pb (1 at 2.75, 1 at 2.77 and 2 at 2.84 Å). I1 has 4 Pb (2 at 3.32, 1 at 3.34 and 1 at 3.88 Å). I2 has 4 Pb (2 at 3.28 and 2 at 3.90 Å, the nearest two 89° apart). I3 has 6 Pb (2 at 3.43, 2 at 3.82 and 2 at 3.96 Å).", "The strongest bonds, judged by their lengths, form layers, and the shortest contact between those is Pb–I at 3.90 Å.", "Formation energy: −0.770 eV per atom, from fcc Pb (space group Fm-3m), orthorhombic S₈ (space group Fddd) and solid I₂ (space group Cmce).", "Magnetism: no moments survive from a start with parallel spins.", "Band gap (LAK): 2.30 eV, direct, at the zone-boundary point k = (1, 0, 0). The conduction bands are as low at the zone-boundary point k = (1, 0, −0.5), to within 0.01 eV. Spin–orbit coupling, which is left out, may narrow this gap. In our tests on 186 insulators with lead, pooled over methods from PBE and r²SCAN to hybrids and G₀W₀, it took 0.3 eV off the gap in the median, and up to 1.4. Here k is in the reciprocal axes of the conventional cell."]}, "run_times": {"this_calculation": ["VASP, LAK single point (13 atoms, 15 k-points, spin-polarised, light settings): 4.2 min on 4 vCPUs (AMD EPYC).", "The learned potential PET-OMat, finite-difference Hessian to precondition DFT's relaxation, 2 runs (13 atoms): 8 to 9 s each on 4 vCPUs (AMD EPYC).", "VASP, LAK relaxation, 2 runs (13 atoms): 5.2 min (15 k-points, 6 steps) and 7.8 min (48 k-points, 3 steps) on 16 vCPUs.", "VASP, LAK single point with band energies (13 atoms, 25 k-points, bands at 83 k-points): 9.2 min on 16 vCPUs (AMD EPYC).", "Together these used 6.2 vCPU-hours."]}}